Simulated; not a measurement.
{"formula": "Mg2IrIn", "space_group": "I-4m2", "property": "Bader charges", "method": {"name": "r²SCAN, with Bader's analysis of the density", "program": "our DFT code", "known_error": "In our tests on over 100 crystals, our DFT code's and VASP's mean charges of an element differed by 0.01 e in the median, and by about 0.3 e at most, in perchlorates, where our DFT code's match a calculation with all the electrons."}, "notes": ["A Bader charge is not an oxidation state: in a salt it's usually smaller, and in an alloy it also counts how the atoms share the space.", "Our own script averages the atoms' charges, and gives any maximum of the density on a bond between two like atoms of a non-metal or metalloid to those atoms.", "Electrons between the atoms, as in an electride, count as an atom's unless the density has a maximum there.", "The values leave out spin–orbit coupling."], "caution": "The crystal's structure or ground state is in some doubt; see the notes after the results.", "values": {"mean_charges_e": {"Mg": 1.56, "Ir": -2.61, "In": -0.52}, "mean_basin_volumes_Å3": {"Mg": 5.8, "Ir": 33.6, "In": 24.1}}, "structure": {"cell": {"a": 4.11, "c": 8.219}, "sites": [["Mg", "2a", 0, 0, 0], ["Mg", "2c", 0, 0.5, 0.25], ["Ir", "2b", 0, 0, 0.5], ["In", "2d", 0, 0.5, 0.75]], "relaxed_in": "r²SCAN", "starting_structure": "a calculated one from the Alexandria database"}, "ground_state": {"method": "r²SCAN", "program": "our DFT code", "energy_above_hull_meV_per_atom": 63, "magnetic_order": "none"}, "notes_on_the_results": {"notes": ["The remaining notes are on the crystal's structure and ground state.", "The crystal lies 63 meV per atom above another structure of this formula, one from OQMD in space group P6_3/mmc."]}, "run_times": {"this_property": ["Our DFT code, r²SCAN single point with Bader charges (4 atoms, 3,200 k-points): 30 s on 4 vCPUs (Intel Xeon)."]}}